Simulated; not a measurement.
{"fragment": "AlCl", "formula": "AlCl", "face": "CoAl(110)", "about": "Part of a network of reactions for the thermal atomic layer deposition of CoAl on itself. The slab was cut from the crystal at rev-vdW-DF2's lattice (a = 2.839 Å), and is 6.2 Å thick, with its lowest 50% of atoms held and Al and Co outermost. It's the face that NiAl and RhAl have lowest in rev-vdW-DF2, and its surface energy is 5% above that of CoAl's own lowest, (210), at the middle of the film's range of chemical potentials. In rev-vdW-DF2's tests of this slab with Cl, CO and an adatom, a finer k-mesh than the energies' moved an energy of adsorption by up to 0.02 eV (0.8%), a wider cell (where the site was the same) by 0.006 eV (0.3%), and more held layers by 0.04 eV (1.9%), where the percentages are of those energies' mean size. The clean slab has no moment in rev-vdW-DF2, but r²SCAN+rVV10 has a magnetic state that is 41 meV an atom lower, which isn't used.", "method": "Plane-wave PAW DFT. rev-vdW-DF2 made the structures and vibrations, from starts that learned potentials proposed, and r²SCAN+rVV10, optB88-vdW and RPBE are single points on those structures. optB88-vdW is close kin to rev-vdW-DF2, so their agreement shows little, and RPBE has no dispersion, so it binds large fragments too weakly. A star marks what is adsorbed. Each fragment is alone in its cell on a clean face, where a film that grows is crowded and rough. Energies are electronic, with no zero-point energy unless they say so. The slab is Al32Co32, with its lowest 32 atoms held, in a cell of 0.91 nm² by 22.5 Å, with a dipole correction. Its k-mesh is 2×2 shifted for structures and 3×3 shifted for energies, which are extrapolated from a Gaussian smearing of 0.2 eV. Each energy had a search for lower electronic states. rev-vdW-DF2's also tested for a magnet, and the other methods have spin only where it found one. Free molecules and solids were relaxed in rev-vdW-DF2 too, in cells and meshes of their own, and each method has one cutoff for them and the slab. Atoms count as bonded within 1.22 times the sum of their covalent radii plus 0.1 Å, and hollows of different stacking aren't told apart. Wavenumbers are with the slab held still, so by the reduced mass the stretch of a bond to one of its atoms is too low, by up to about half where that atom is much the lighter.", "search": "The learned potential PET-MAD relaxed 40 starts, which were made by docking it at random sites. It then tried 16 changes to the lowest. Another learned potential relaxed 48 more starts. DFT relaxed 2 of the proposed structures.", "known_errors": ["Against 9 binding energies of H, O and small molecules on Ru, Rh and Ir, derived from measurements, the mean absolute error was 0.33 eV (29% of the mean size) in rev-vdW-DF2, 0.49 (43%) in r²SCAN+rVV10, 0.33 (29%) in optB88-vdW and 0.29 (25%) in RPBE. In rev-vdW-DF2, all of them were too strong. RPBE's error is mostly that of NH₃ and two alkanes, which it binds too weakly or not at all. In rev-vdW-DF2, 7 differences between them of over 0.2 eV (0.61 on average) were 25% off, and 100% had the right sign. So rev-vdW-DF2 missed our pass mark (0.2 eV and 25%, with differences under 50% off and 85% right in sign). Trends between faces are barely tested. No measured case had a halogen, a precursor or a large ligand, or was on Mo or a compound.", "In all 26 whole reactions that were checked against tabulated enthalpies (of metal halides, carbonyls and RuO₄), all four methods put the way from the gaseous precursor to the film too far uphill, by a mean 1.6 to 1.9 eV a molecule (47% to 57% of the mean size). Their spread doesn't show this error, and how it's shared among the steps is unknown.", "A random 75 early fragments were searched again, about three times as hard and from another seed. In rev-vdW-DF2 that found a state over 0.1 eV lower (3% of a mean formation energy) in 6 of them, by at most 0.8 eV. The larger ones among them had had about 50 to 65 starts on PET-MAD, where later ones have 112."], "first_starts_that_became_something_else_on_PET-MAD": {"Al* + Cl*": 6}, "adsorption_energy_eV": {"reaction": "AlCl(g) → AlCl*", "rev-vdW-DF2": -2.99, "r²SCAN+rVV10": -3.54, "optB88-vdW": -2.92, "RPBE": -2.64, "range": "0.90 eV, 30% of their mean size (0.62 eV without RPBE)", "signs": "agree"}, "formation_energy_eV": {"reaction": "Al(solid) + HCl(g) → AlCl* + 0.5 H2(g)", "rev-vdW-DF2": -2.61, "r²SCAN+rVV10": -2.77, "optB88-vdW": -2.72, "RPBE": -2.3, "range": "0.47 eV, 18% of their mean size (0.16 eV without RPBE)", "signs": "agree"}, "desorption": {"about": "Whole, by detailed balance with an ideal gas, assuming that every collision sticks with no barrier, on 15 sites a nm². It may react sooner. The adsorbate's atoms vibrate harmonically on a rigid slab, with imaginary modes and those under 50 cm⁻¹ raised to that, which understates the entropy of what is loosely bound.", "°C": [200, 300, 400], "rev-vdW-DF2_zero_point_change_on_adsorbing_eV": 0.05, "free_energy_of_adsorption_at_10_Pa_eV": {"rev-vdW-DF2": [-1.81, -1.57, -1.34], "r²SCAN+rVV10": [-2.35, -2.12, -1.88], "optB88-vdW": [-1.73, -1.5, -1.27], "RPBE": [-1.45, -1.22, -0.98]}, "log10_rate_constant_per_s": {"rev-vdW-DF2": [-15.3, -9.9, -6.1], "r²SCAN+rVV10": [-21.0, -14.6, -10.2], "optB88-vdW": [-14.5, -9.2, -5.6], "RPBE": [-11.5, -6.7, -3.4], "range": [9.5, 7.9, 6.8], "range_without_RPBE": [6.5, 5.4, 4.6]}}, "in_rev-vdW-DF2": {"bonded": "Al to 2 Al and 2 Co", "bonds_to_the_slab_Å": {"Al1–Co(s)": [2.35, 2.35], "Al1–Al(s)": [2.76, 2.77]}, "own_bonds_Å": {"Al1–Cl2": 2.1}, "bader_charge_e": 0.72, "bader_charges_e": {"Al1": 1.53, "Cl2": -0.8}, "work_function_eV": {"clean": 5.0, "with_it": 5.38}, "d_band_centre_of_the_bonded_atoms_when_clean_eV": -0.72, "largest_move_of_a_slab_atom_Å": 0.11, "wavenumbers_cm-1": "40 51 148 188 191 561", "structure_Å": "Al1 0.00 0.00 1.74; Cl2 0.02 -0.01 3.84; Al(s) 1.69 -1.20 -0.08; Al(s) -1.70 1.20 -0.08; Co(s) -0.81 -1.13 -0.15; Co(s) 0.80 1.14 -0.15"}, "run_times": ["a search for a fragment's poses with the learned potential PET-MAD (66 atoms): 216 s on 16 vCPUs (AMD EPYC).", "relaxations with a learned potential, and not DFT (66 atoms): 7 s on one shared H100.", "rev-vdW-DF2 relaxation of a slab, 3 runs (64 to 66 atoms): 17 to 124 s each on 16 vCPUs (AMD EPYC).", "rev-vdW-DF2 single point on a slab, with a search for lower electronic states, 3 runs (64 to 66 atoms): 11 to 429 s each on 16 vCPUs (AMD EPYC).", "r²SCAN+rVV10 single point on a slab, with a search for lower electronic states, 2 runs (64 to 66 atoms): 62 to 118 s each on 16 vCPUs (AMD EPYC).", "optB88-vdW single point on a slab, with a search for lower electronic states, 2 runs (64 to 66 atoms): 23 to 44 s each on 16 vCPUs (AMD EPYC).", "RPBE single point on a slab, with a search for lower electronic states, 2 runs (64 to 66 atoms): 15 to 34 s each on 16 vCPUs (AMD EPYC).", "rev-vdW-DF2 force constants of an adsorbate by finite differences in the DFT code (66 atoms): 137 s on 16 vCPUs (AMD EPYC)."]}